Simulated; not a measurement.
{"formula": "Sr3Ca2Ag4", "space_group": "C2/m", "property": "Bader charges", "method": {"name": "r²SCAN, with Bader's analysis of the density", "program": "our DFT code", "known_error": "In our tests on over 100 crystals, our DFT code's and VASP's mean charges of an element differed by 0.01 e in the median, and by about 0.3 e at most, in perchlorates, where our DFT code's match a calculation with all the electrons."}, "notes": ["Sites are numbered by element in the order of the structure's list, and are given only where an element's atoms differ by 0.05 e or more.", "A Bader charge is not an oxidation state: in a salt it's usually smaller, and in an alloy it also counts how the atoms share the space.", "Our own script averages the atoms' charges, and gives any maximum of the density on a bond between two like atoms of a non-metal or metalloid to those atoms.", "Electrons between the atoms, as in an electride, count as an atom's unless the density has a maximum there."], "structure": {"cell": {"a": 11.823, "b": 4.651, "c": 10.635, "beta": 96.18}, "sites": [["Sr", "2a", 0, 0, 0], ["Sr", "4i", 0.3731, 0, 0.6146], ["Ca", "4i", 0.3244, 0, 0.2166], ["Ag", "4i", 0.0821, 0, 0.6065], ["Ag", "4i", 0.2907, 0, 0.9308]], "relaxed_in": "r²SCAN", "starting_structure": "a calculated one from the Alexandria database"}, "values": {"mean_charges_e": {"Sr": 1.27, "Ca": 1.19, "Ag": -1.55}, "charges_of_unlike_sites_e": {"Sr1": 1.31, "Sr2": 1.25, "Ag1": -1.67, "Ag2": -1.43}, "mean_basin_volumes_Å3": {"Sr": 24.8, "Ca": 19.6, "Ag": 44.2}}, "ground_state": {"method": "r²SCAN", "program": "our DFT code", "energy_above_hull_meV_per_atom": 69, "magnetic_order": "none"}, "run_times": {"this_property": ["Our DFT code, r²SCAN single point with Bader charges (9 atoms, 384 k-points): 18 s on 16 vCPUs (AMD EPYC)."]}}